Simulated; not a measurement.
{"material": "amorphous Si₅₅Ca₃₀Mg₁₅ oxide", "family": "silicate glasses and oxynitrides", "design": {"base": "Si", "second": "Mg", "second_percent": 15, "third": "Ca", "third_percent": 30, "fourth": null, "fourth_percent": 0, "nitrogen": 0}, "nominal_atomic_percent": {"Ca": 11.76, "Mg": 5.88, "O": 60.78, "Si": 21.57}, "method": "One cell of this glass, which learned potentials quenched from the melt and DFT then relaxed. One cell's values scatter about the glass's. Springs kept the hot anions from pairing. So fast a quench leaves more disorder than a real glass has, and the composition may really crystallise or unmix. VASP then calculated the cells in r²SCAN+rVV10 at one k-point, without spin. A cell counts as relaxed if no force is over 0.15 eV/Å. A learned potential proposes how the ions follow a strain or a field, and directions in which it slides are pinned. That can leave one cell's modulus a fifth too high. The moduli are Voigt's averages, an upper bound. Neighbours are counted within 1.32 times the cation's usual distance to its three nearest anions, and their means are over the cations. The mean bond length averages each kind of bond's median. The formation energy is from the elements' crystals and molecules, whose runs had their own cutoff and k-meshes, with no correction. The electrons' responses are plain r²SCAN's. The spectrum is of independent electrons on a finer mesh, with the empty bands raised by HSE06's shift. Tauc's line is fitted where α is 30,000 to 200,000 per cm, and no gap is given where it ends well below the cells' lowest transitions. The index is at 633 nm, from ε∞ in a finite field, with that spectrum's dispersion.", "check_against_measurements": {"summary": "Against measurements on dense films and bulk glasses of oxides and oxynitrides, this method's mean error, and its root-mean-square error in a change, were: density 1% low and 5% (45 cases); Young's modulus 18% low and 21% (29 cases); index 1% high and 3% (34 cases); dielectric constant κ 3% low and 37% (76 cases); Tauc gap 13% low and 23% (31 cases, and 1 with no value). Over amorphous materials of all sorts, they were 1% high and 2% for 50 bond lengths, and 1% high and 13% for 53 coordination numbers. No formation energy or thermal conductivity was compared.", "properties": {"density": {"bar": "met", "least_change_taken_as_resolved": "12%"}, "Young's modulus": {"bar": "missed, with an error in a change of 21% (23% among films), against a bar of 11% and 64% for predicting no change", "least_change_taken_as_resolved": "26%"}, "refractive index": {"bar": "missed, with an error in a change of 4.1% among films, against a bar of 3.5% and 19% for predicting no change", "least_change_taken_as_resolved": "7%"}, "dielectric constant κ": {"bar": "missed, with an error in a change of 37% (45% among films), against a bar of 15% and 90% for predicting no change", "least_change_taken_as_resolved": "45%"}, "Tauc gap": {"bar": "missed, with an error in a change of 23%, against a bar of 9% and 39% for predicting no change", "least_change_taken_as_resolved": "26%"}, "mean bond length": {"bar": "missed, with an error in a change of 2.7% among films, against a bar of 2% and 22% for predicting no change", "least_change_taken_as_resolved": "4%"}, "mean coordination number": {"bar": "missed, with an error in a change of 13% (15% among films), against a bar of 10% and 69% for predicting no change", "least_change_taken_as_resolved": "17%"}}}, "atoms_in_the_cell": {"Ca": 12, "Mg": 6, "O": 62, "Si": 22}, "density_g_per_cm3": 2.841, "youngs_modulus_gpa": 90.788, "mean_coordination": 4.9, "mean_bond_length_angstrom": 1.989, "formation_energy_ev_per_atom": -3.134, "bulk_modulus_gpa": 68.801, "shear_modulus_gpa": 35.462, "failures": [], "structure_from_the_learned_potential": {"cubic_cell_side_angstrom": 10.958, "positions_angstrom": {"Ca": [[4.92, 9.806, 5.562], [2.391, 3.791, 2.906], [10.793, 1.543, 3.839], [8.163, 5.805, 5.481], [8.174, 0.125, 0.775], [1.953, 10.957, 8.158], [6.078, 5.717, 3.156], [1.921, 4.129, 7.869], [1.559, 6.796, 5.396], [10.184, 9.261, 6.7], [10.876, 9.247, 2.047], [4.737, 6.827, 7.723]], "Mg": [[5.094, 2.532, 4.298], [5.417, 7.743, 0.672], [5.629, 1.684, 7.035], [7.908, 0.157, 8.098], [3.271, 0.7, 2.739], [3.382, 8.541, 2.933]], "O": [[4.668, 10.285, 3.14], [8.224, 4.55, 7.506], [2.517, 5.613, 0.89], [3.802, 0.421, 6.695], [9.388, 3.407, 3.018], [1.901, 10.19, 3.106], [8.517, 7.174, 10.604], [4.693, 2.117, 2.314], [1.974, 2.128, 7.051], [6.565, 9.423, 1.259], [4.307, 6.836, 10.104], [9.172, 5.126, 1.19], [0.388, 1.612, 10.364], [5.424, 3.529, 0.225], [7.862, 4.737, 10.085], [6.129, 0.867, 5.235], [3.688, 10.79, 9.955], [8.22, 9.045, 8.771], [4.194, 4.53, 4.064], [0.229, 8.921, 4.655], [7.643, 2.036, 7.367], [10.428, 0.607, 1.761], [6.034, 8.618, 7.135], [0.365, 5.216, 2.303], [5.334, 7.883, 2.929], [2.095, 8.931, 9.56], [8.31, 6.003, 3.287], [10.686, 0.111, 8.227], [6.987, 6.667, 8.412], [5.795, 0.957, 0.125], [1.447, 0.121, 5.569], [2.179, 6.938, 3.107], [5.988, 0.182, 8.499], [6.832, 3.491, 3.919], [8.395, 10.638, 6.109], [8.732, 0.919, 9.757], [8.564, 7.698, 6.553], [1.787, 1.857, 1.798], [3.335, 5.473, 6.518], [0.463, 5.062, 6.628], [5.814, 5.8, 5.743], [7.318, 2.223, 1.692], [3.37, 4.4, 9.734], [4.862, 3.261, 6.194], [3.201, 1.739, 4.432], [3.629, 8.836, 0.901], [1.575, 10.546, 0.514], [9.627, 3.18, 5.854], [1.803, 6.335, 9.3], [2.928, 8.814, 5.025], [0.944, 3.31, 4.554], [0.697, 7.574, 0.949], [9.571, 9.491, 0.174], [7.121, 9.807, 3.894], [5.727, 4.494, 8.652], [4.555, 2.174, 9.099], [6.552, 6.148, 0.967], [10.053, 2.729, 8.393], [10.548, 7.962, 9.126], [10.252, 5.365, 4.464], [1.327, 8.127, 7.285], [8.383, 1.202, 3.85]], "Si": [[7.453, 8.064, 7.625], [2.782, 9.679, 10.833], [3.025, 5.922, 10.343], [1.164, 7.787, 8.833], [1.349, 6.429, 1.81], [9.262, 8.44, 10.01], [7.531, 0.158, 4.847], [0.775, 0.999, 0.882], [5.977, 9.393, 2.749], [8.004, 5.818, 0.367], [2.679, 1.297, 5.885], [10.88, 4.2, 5.404], [4.548, 4.766, 5.65], [8.876, 3.031, 7.303], [7.253, 5.095, 8.678], [4.817, 3.662, 9.701], [10.189, 1.297, 9.218], [7.954, 2.675, 3.171], [9.633, 5.126, 2.804], [1.632, 9.712, 4.632], [5.053, 0.683, 9.658], [5.767, 2.235, 1.157]]}}, "structure_relaxed_by_dft": {"cubic_cell_side_angstrom": 10.935, "positions_angstrom": {"Ca": [[4.907, 9.793, 5.547], [2.41, 3.771, 2.894], [10.791, 1.533, 3.849], [8.14, 5.795, 5.464], [8.168, 0.129, 0.78], [1.951, 10.93, 8.146], [6.047, 5.702, 3.159], [1.882, 4.119, 7.875], [1.562, 6.779, 5.384], [10.163, 9.237, 6.677], [10.858, 9.221, 2.054], [4.717, 6.83, 7.696]], "Mg": [[5.091, 2.522, 4.3], [5.415, 7.725, 0.66], [5.61, 1.677, 7.029], [7.892, 0.157, 8.085], [3.277, 0.702, 2.729], [3.381, 8.529, 2.931]], "O": [[4.667, 10.27, 3.133], [8.211, 4.546, 7.48], [2.534, 5.603, 0.898], [3.789, 0.428, 6.686], [9.387, 3.4, 3.005], [1.906, 10.167, 3.091], [8.465, 7.173, 10.587], [4.687, 2.126, 2.318], [1.948, 2.13, 7.044], [6.563, 9.398, 1.245], [4.305, 6.823, 10.066], [9.163, 5.126, 1.178], [0.401, 1.611, 10.337], [5.426, 3.526, 0.215], [7.846, 4.725, 10.057], [6.116, 0.871, 5.225], [3.677, 10.75, 9.937], [8.201, 9.033, 8.751], [4.184, 4.523, 4.061], [0.223, 8.902, 4.634], [7.618, 2.03, 7.352], [10.406, 0.61, 1.77], [6.015, 8.611, 7.114], [0.372, 5.209, 2.295], [5.327, 7.865, 2.932], [2.087, 8.9, 9.538], [8.283, 5.982, 3.271], [10.663, 0.099, 8.212], [6.961, 6.66, 8.39], [5.781, 0.949, 0.135], [1.429, 0.132, 5.549], [2.175, 6.937, 3.109], [5.977, 0.161, 8.484], [6.828, 3.489, 3.93], [8.383, 10.615, 6.108], [8.711, 0.929, 9.741], [8.547, 7.68, 6.535], [1.796, 1.853, 1.791], [3.315, 5.463, 6.518], [0.448, 5.061, 6.619], [5.798, 5.788, 5.747], [7.311, 2.222, 1.697], [3.357, 4.383, 9.713], [4.837, 3.245, 6.189], [3.191, 1.743, 4.419], [3.622, 8.797, 0.907], [1.565, 10.515, 0.513], [9.601, 3.169, 5.822], [1.788, 6.308, 9.284], [2.925, 8.8, 5.024], [0.95, 3.313, 4.539], [0.716, 7.565, 0.934], [9.562, 9.481, 0.173], [7.121, 9.794, 3.88], [5.711, 4.476, 8.616], [4.537, 2.155, 9.08], [6.52, 6.113, 0.972], [10.039, 2.723, 8.359], [10.513, 7.922, 9.109], [10.234, 5.37, 4.448], [1.317, 8.111, 7.263], [8.382, 1.204, 3.856]], "Si": [[7.433, 8.052, 7.604], [2.77, 9.641, 10.816], [3.023, 5.907, 10.318], [1.154, 7.761, 8.813], [1.358, 6.42, 1.808], [9.236, 8.425, 9.989], [7.522, 0.161, 4.844], [0.775, 0.996, 0.881], [5.974, 9.371, 2.74], [7.977, 5.803, 0.366], [2.666, 1.307, 5.875], [10.855, 4.197, 5.388], [4.529, 4.753, 5.652], [8.853, 3.025, 7.277], [7.233, 5.088, 8.65], [4.806, 3.648, 9.67], [10.173, 1.296, 9.197], [7.95, 2.674, 3.174], [9.624, 5.115, 2.791], [1.628, 9.696, 4.621], [5.04, 0.666, 9.644], [5.76, 2.236, 1.155]]}}, "run_times": ["melt and quench on the learned potential PET-MAD-S 1.6 (with VASP's single points, to correct its pressure), 6 runs (102 atoms): 8,288 to 9,373 s each on 4 vCPUs (AMD EPYC).", "r²SCAN+rVV10 relaxation in VASP, 6 runs (102 atoms): 305 to 714 s each on 16 vCPUs (AMD EPYC, Intel Xeon).", "r²SCAN response to a field in VASP, 4 runs (102 atoms): 873 to 1,743 s each on 16 vCPUs (AMD EPYC, Intel Xeon).", "r²SCAN+rVV10 force constants in VASP, 4 runs (102 atoms): 636 to 1,038 s each on 16 vCPUs (AMD EPYC).", "r²SCAN+rVV10 elastic constants in VASP, 6 runs (102 atoms): 968 to 1,094 s each on 16 vCPUs (AMD EPYC, Intel Xeon).", "HSE06 levels in VASP, 4 runs (102 atoms): 175 to 229 s each on 16 vCPUs (AMD EPYC).", "r²SCAN optical spectrum in VASP, 4 runs (102 atoms): 714 to 1,046 s each on 16 vCPUs (AMD EPYC)."]}